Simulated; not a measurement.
{"material": "amorphous As₂₀In₁₈Se₆₂", "family": "infrared chalcogenide glasses", "design": {"base": "Se", "second": "As", "second_percent": 20, "third": "In", "third_percent": 18, "fourth": null, "fourth_percent": 0}, "nominal_atomic_percent": {"As": 20.0, "In": 18.0, "Se": 62.0}, "method": "One cell of this glass. A learned potential (a NEP) made a melt of about 100 atoms at 1400 K. The DFT code then cooled it on r²SCAN+rVV10's own forces, from 1200 to 300 K at 14 K/ps under 0.3 GPa, at Γ, with large-core PAW datasets, a cutoff of 300 eV, a smearing of 0.15 eV, steps of 10 fs and a loose convergence of the electrons. It then relaxed the atoms and the volume at 0 K, with its usual datasets. One cell's values scatter about the glass's. The load was chosen to bring six trial glasses near their measured densities when a learned potential cooled them. So fast a quench leaves more disorder than a real glass has, and the composition may really crystallise or unmix. The DFT code calculated the cells in r²SCAN+rVV10 at Γ, without spin. A cell counts as relaxed if no force is over 0.15 eV/Å. A learned potential proposes how the ions follow a strain or a field, and directions in which it slides are pinned. That can leave one cell's modulus a fifth too high. The moduli are Voigt's averages, an upper bound. Neighbours are counted within 0.4 Å of the sum of their covalent radii but not across four-membered rings, and their means are over the atoms. The mean bond length averages each kind of bond's median. The formation energy is from the elements' crystals, in the same build and at the same cutoff but on their own k-meshes, with no correction. The electrons' responses are plain r²SCAN's. ε∞ and the Born charges are by perturbation theory, on a shifted 2×2×2 mesh. The spectrum is the DFT code's, of independent electrons on a 2×2×2 mesh, with the empty bands raised by HSE06's shift. Tauc's line is fitted where α is 100,000 to 400,000 per cm. The index is at 1550 nm, from that spectrum alone. The index leaves out the defects' absorption, below the Tauc gap or under 0.25 eV in r²SCAN. From that cut up to the foot of the range of Tauc's fit, or to 0.2 eV above the cut if that is higher, ε₂ is capped by a curve of Tauc's form, (1 − cut/E)², which is scaled to meet the spectrum there, so that ε₂ falls to zero with no step. That shape is a choice. The cut, and the share of ε₂ that the cap keeps, are the whole glass's. A nearly gapless cell's index can be a fifth from the others'.", "check_against_measurements": "None of these values has been checked against measurements.", "atoms_in_the_cell": {"As": 20, "In": 18, "Se": 62}, "density_g_per_cm3": 4.894, "youngs_modulus_gpa": null, "mean_coordination": 2.92, "mean_bond_length_angstrom": 2.554, "formation_energy_ev_per_atom": -0.256, "static_dielectric_constant": 14.392, "refractive_index": 2.804, "tauc_gap_ev": 1.644, "bulk_modulus_gpa": null, "shear_modulus_gpa": null, "electronic_dielectric_constant": 8.144, "hse06_gap_between_levels_at_gamma_ev": 1.708, "failures": [], "structure_relaxed_by_dft": {"cubic_cell_side_angstrom": 14.213, "positions_angstrom": {"As": [[7.408, 6.073, 3.801], [10.093, 10.987, 0.042], [5.778, 10.026, 0.328], [3.504, 10.266, 4.899], [9.051, 7.521, 0.595], [5.926, 5.448, 9.927], [8.529, 11.589, 6.091], [2.087, 2.749, 1.212], [7.279, 0.533, 4.939], [10.999, 6.417, 11.895], [3.838, 5.412, 7.072], [8.527, 11.339, 9.933], [0.881, 11.034, 2.712], [4.663, 7.318, 12.341], [9.363, 5.035, 10.576], [7.544, 7.615, 6.82], [7.619, 4.588, 13.54], [12.045, 3.057, 9.261], [3.623, 3.848, 12.239], [3.21, 9.829, 7.29]], "In": [[5.25, 12.874, 8.262], [11.13, 0.235, 1.385], [12.7, 6.747, 9.09], [12.268, 1.918, 5.635], [13.45, 10.224, 10.162], [2.182, 0.26, 11.087], [11.282, 9.523, 7.387], [6.303, 1.612, 0.172], [1.416, 7.646, 2.009], [8.747, 11.591, 2.248], [4.616, 2.392, 8.561], [12.973, 13.599, 8.139], [13.265, 12.565, 13.043], [3.871, 1.958, 4.165], [2.082, 10.529, 13.156], [7.339, 12.818, 12.961], [1.08, 2.221, 7.206], [0.885, 8.511, 7.117]], "Se": [[2.602, 4.127, 8.807], [5.975, 7.656, 5.015], [7.266, 2.689, 12.171], [6.724, 3.84, 8.34], [2.273, 4.138, 3.301], [7.902, 6.867, 10.164], [11.065, 8.738, 9.869], [13.449, 11.048, 7.46], [8.121, 13.585, 10.642], [10.141, 5.392, 13.972], [2.485, 0.719, 2.392], [11.052, 8.803, 0.364], [3.408, 6.033, 2.427], [13.621, 3.996, 6.341], [8.574, 14.01, 0.916], [14.047, 0.097, 5.711], [12.706, 7.453, 6.502], [6.492, 10.635, 8.877], [4.679, 0.444, 10.314], [4.294, 3.441, 0.428], [1.609, 13.184, 13.377], [13.117, 4.45, 2.954], [13.818, 6.977, 0.274], [12.226, 12.081, 1.249], [9.428, 7.125, 2.921], [2.623, 12.127, 7.909], [9.199, 9.234, 5.7], [10.106, 12.3, 4.404], [1.953, 11.853, 10.152], [5.467, 11.598, 5.537], [10.923, 1.183, 7.804], [8.707, 5.726, 5.81], [4.752, 7.105, 8.548], [0.234, 9.052, 3.9], [10.867, 2.479, 12.966], [12.882, 5.077, 11.219], [5.154, 13.559, 14.081], [6.724, 10.021, 2.516], [1.578, 2.707, 12.174], [10.796, 4.042, 3.01], [3.903, 9.468, 11.653], [13.763, 4.671, 0.675], [0.252, 1.092, 9.452], [10.531, 4.885, 8.474], [7.741, 10.218, 13.037], [2.097, 12.149, 4.46], [5.562, 13.35, 3.92], [7.626, 3.548, 1.438], [0.744, 8.041, 9.71], [10.644, 1.747, 10.775], [9.954, 12.005, 8.008], [13.815, 9.882, 12.851], [2.742, 9.957, 1.462], [5.383, 7.633, 0.449], [12.11, 12.481, 10.699], [12.756, 1.352, 13.906], [3.383, 1.122, 6.573], [7.049, 0.346, 7.33], [6.333, 2.633, 4.235], [2.634, 6.025, 12.56], [10.568, 1.703, 3.594], [2.177, 6.556, 5.9]]}}, "notes_on_the_results": {"why_null": "Values of youngs_modulus_gpa, bulk_modulus_gpa and shear_modulus_gpa that aren't known to be sound are left out."}, "run_times": ["melt and quench on a learned NEP in LAMMPS, and an anneal on PET-MAD-S 1.6, of which only 4 hot melts are used here, 6 runs (100 atoms): 1,077 to 1,555 s each on 4 vCPUs (AMD EPYC).", "r²SCAN+rVV10 dynamics in the DFT code, for one of a quench's four stages, 16 runs (100 atoms): 161 to 326 s each on one H100.", "r²SCAN+rVV10 relaxation, 4 runs (100 atoms): 87 to 115 s each on 8 vCPUs (AMD EPYC).", "r²SCAN optical spectrum and HSE06 levels in the DFT code, 4 runs (100 atoms): 130 to 312 s each on 16 vCPUs (AMD EPYC, Intel Xeon).", "r²SCAN+rVV10 elastic constants in the DFT code, with the ions' moves proposed by the learned potential PET-MAD-S 1.6, 4 runs (100 atoms): 164 to 298 s each on 16 vCPUs (AMD EPYC).", "r²SCAN response to a field in the DFT code, 4 runs (100 atoms): 20 to 25 s each on one H100.", "r²SCAN+rVV10 force constants in the DFT code, along moves proposed by the learned potential PET-MAD-S 1.6, 4 runs (100 atoms): 117 to 260 s each on 16 vCPUs (AMD EPYC, Intel Xeon)."]}